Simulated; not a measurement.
{"formula": "Ba2In6Ga3", "space_group": "P-62m", "property": "optical response and colour of a metal", "method": {"name": "r²SCAN", "program": "dft", "known_error": "In our tests on 21 metals, its reflectance near 633 nm missed the measured one by 4 percentage points in the median, but by 19 to 28 in copper, TiN and AuAl₂, and in an earlier test by 38 in VN."}, "notes": ["The spectrum is that of independent particles, without local fields or spin–orbit coupling. The free electrons' damping isn't calculated, but taken as 0.1 eV. The transitions between bands are smeared by 0.1 eV, and their lifetimes, which would smooth peaks and dips, are left out.", "A reflectance is a flat surface's at normal incidence, and the colour is that of its mirror reflection in daylight. They and ε are means over polarisations. The film is free-standing and has that mean ε, and the sunlight is AM1.5G. The sphere is far smaller than the wavelength, and a value for a range is a mean over photon energy.", "The lowest plasmon is taken as the first energy at which ε₁ rises through zero with an ε₂ under 2, or under 5 if that zero is sharp. The strongest peak of energy loss can lie far higher. Over 8 eV ε₁ often grazes zero, so the plasmon can be many eV wide, and another zero could have counted. Its energy hasn't been tested against measurement."], "structure": {"cell": {"a": 8.412, "c": 4.98}, "sites": [["Ba", "2c", "1/3", "2/3", 0], ["In", "3f", 0.2018, 0, 0], ["In", "3g", 0.6915, 0, 0.5], ["Ga", "3g", 0.3598, 0, 0.5]], "relaxed_in": "r²SCAN", "starting_structure": "a calculated one from the Alexandria database"}, "values": {"unscreened_plasma_energy_of_free_electrons_eV": 2.89, "least_unscreened_plasma_energy_over_polarisations_eV": 2.51, "polarisation_of_plasmon_and_onset": "along c", "lowest_plasmon_eV": 10.85, "interband_onset_eV": null, "reflectance_percent": {"450 nm": 66, "550 nm": 63, "633 nm": 64, "650 nm": 64}, "permittivity_at_633_nm": {"ε1": -2.3, "ε2": 32}, "interband_ε2": {"0.5 eV": 46, "0.75 eV": 54, "1 eV": 44, "1.25 eV": 36, "1.5 eV": 32, "2 eV": 32, "3 eV": 17, "5 eV": 3.3}, "plasmonic_quality_−ε1/ε2_at_633_nm": 0.07, "colour_CIELAB": {"L*": 84, "a*": 0, "b*": -2, "C*": 2}, "sunlight_absorbed_by_an_opaque_piece_percent": 36, "daylight_through_a_10_nm_film_percent": 14, "width_of_hyperbolic_range_eV": 0.0, "absorption_of_a_small_sphere_in_water_um2_per_um3": {"400 to 700 nm": 11, "700 to 1350 nm": 3.1}, "mean_interband_ε2_from_800_to_2500_nm": 43}, "ground_state": {"method": "r²SCAN", "program": "dft", "energy_above_hull_meV_per_atom": 64, "magnetic_order": "none"}, "notes_on_the_results": {"notes": ["The free electrons' plasma energy is 2.89 eV (2.5 across c and 3.5 along c). The plasmon is given for light polarised along c, where the crystal conducts best. That polarisation's ε₁ first rises through zero at 0.45 eV, but with an ε₂ of 77 that is too damped to count as a plasmon. The lowest zero that is sharp, or has little loss, is the plasmon at 10.85 eV.", "Up to 8 eV, the mean ε₂ of the transitions between bands has a local peak of 58 at 0.8 eV. For light polarised along c, the ε₂ of the transitions between bands is already over 1 at 0.3 eV, the lowest energy that is looked at, so no onset is given. A clear window, in which it stays under 1 just above the plasmon, is looked for only where the plasmon lies under 5 eV.", "At 633 nm, by axis, ε is 1.8 + 39i across c and −10 + 20i along c. Depending on the polarisation, it reflects 63% across c and 65% along c, a contrast of 2 points.", "The absorption of a small sphere of it in water has no strong, clear peak between 0.5 and 5 eV, but rises to 119 μm² per μm³ by 5 eV. The sphere's plasmon needs ε₁ near −3.5 and a small ε₂.", "From 0.85 eV to 2.00 eV, ε₁ is negative for one polarisation and positive for another. But to count as hyperbolic it has to be larger in size than ε₂ in both, and no such range is 0.05 eV wide. Within that stretch it comes nearest at 1.34 eV, where ε is 18 + 31i across c and −23 + 41i along c."]}, "run_times": {"this_property": ["r²SCAN single point with independent-particle optics (11 atoms, 225 k-points, 164 bands, k·p interpolation between the k-points): 2.1 min on 4 vCPUs (AMD EPYC)."]}}